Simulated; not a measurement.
{"formula": "Ca2CuNiN2", "space_group": "Pmmm", "property": "optical response and colour of a metal", "method": {"name": "r²SCAN", "program": "dft", "known_error": "In our tests on 21 metals, its reflectance near 633 nm missed the measured one by 4 percentage points in the median, but by 19 to 28 in copper, TiN and AuAl₂, and in an earlier test by 38 in VN."}, "notes": ["The spectrum is that of independent particles, without local fields or spin–orbit coupling. The free electrons' damping isn't calculated, but taken as 0.1 eV. The transitions between bands are smeared by 0.1 eV, and their lifetimes, which would smooth peaks and dips, are left out.", "A reflectance is a flat surface's at normal incidence, and the colour is that of its mirror reflection in daylight. They and ε are means over polarisations. The film is free-standing and has that mean ε, and the sunlight is AM1.5G. The sphere is far smaller than the wavelength, and a value for a range is a mean over photon energy. The dip is the lowest clear local minimum from 390 to 750 nm, and its place is only rough.", "The lowest plasmon is taken as the first energy at which ε₁ rises through zero with an ε₂ under 2, or under 5 if that zero is sharp. The strongest peak of energy loss can lie far higher. Over 8 eV ε₁ often grazes zero, so the plasmon can be many eV wide, and another zero could have counted. Its energy hasn't been tested against measurement."], "caution": "Some of these results are doubtful; see the notes after them.", "values": {"unscreened_plasma_energy_of_free_electrons_eV": 3.25, "least_unscreened_plasma_energy_over_polarisations_eV": 0.52, "polarisation_of_plasmon_and_onset": "along a", "lowest_plasmon_eV": 11.94, "interband_onset_eV": 0.6, "reflectance_percent": {"450 nm": 29, "550 nm": 27, "633 nm": 30, "650 nm": 32}, "permittivity_at_633_nm": {"ε1": 5.4, "ε2": 4.6}, "dip_in_reflectance": {"wavelength_nm": 540, "reflectance_percent": 27}, "interband_ε2": {"0.5 eV": 1.3, "0.75 eV": 1.6, "1 eV": 4.1, "1.25 eV": 4.0, "1.5 eV": 4.1, "2 eV": 4.6, "3 eV": 6.1, "5 eV": 5.0}, "colour_CIELAB": {"L*": 60, "a*": 3, "b*": -1, "C*": 3}, "sunlight_absorbed_by_an_opaque_piece_percent": 62, "daylight_through_a_10_nm_film_percent": 58, "width_of_hyperbolic_range_eV": 1.42, "absorption_of_a_small_sphere_in_water_um2_per_um3": {"400 to 700 nm": 17, "700 to 1350 nm": 9.6}, "mean_interband_ε2_from_800_to_2500_nm": 3.1}, "structure": {"cell": {"a": 3.515, "b": 3.689, "c": 6.88}, "sites": [["Ca", "2q", 0, 0, 0.2491], ["Cu", "1f", 0.5, 0.5, 0], ["Ni", "1h", 0.5, 0.5, 0.5], ["N", "1b", 0.5, 0, 0], ["N", "1g", 0, 0.5, 0.5]], "relaxed_in": "r²SCAN", "starting_structure": "a calculated one, made by putting other elements into a structure from the Materials Project or the Crystallography Open Database and relaxing it with the learned potential PET-OMat"}, "ground_state": {"method": "r²SCAN", "program": "dft", "energy_above_hull_meV_per_atom": 2, "magnetic_order": "none"}, "notes_on_the_results": {"notes": ["The free electrons' plasma energy is 3.25 eV (5.5 along a, 0.9 along b and 0.5 along c). The plasmon is given for light polarised along a, where the crystal conducts best. That polarisation's ε₁ first rises through zero at 2.11 eV, but with an ε₂ of 3.3 that is too damped to count as a plasmon. With such a loss a zero counts only if its width is under a fifth of its energy, and this one's width is 1.25 eV. The lowest zero that is sharp, or has little loss, is the plasmon at 11.94 eV.", "Up to 8 eV, the mean ε₂ of the transitions between bands has local peaks of 7.2 at 4.0 eV and 3.5 at 7.0 eV. For light polarised along a, the ε₂ of the transitions between bands first reaches 1 at 0.60 eV. A clear window, in which it stays under 1 just above the plasmon, is looked for only where the plasmon lies under 5 eV.", "At 633 nm, by axis, ε is −0.92 + 3.2i along a, 8.4 + 7.0i along b and 8.9 + 3.7i along c. Depending on the polarisation, it reflects 33% along a, 31% along b and 27% along c, a contrast of 5 points by the unrounded values.", "Between 0.5 and 5 eV, a small sphere of it in water absorbs with its most prominent peak at 1.69 eV, where its cross-section for each volume is 24 μm² per μm³ and ε is −3.4 + 2.9i for the polarisation that absorbs most. By 5 eV that cross-section has risen further, to 56. The sphere's plasmon needs ε₁ near −3.5 and a small ε₂.", "From 0.3 eV, the lowest energy that is looked at, to 1.72 eV the crystal is hyperbolic: ε₁ is negative for one polarisation and positive for another, and in both larger in size than ε₂. The loss matters least at 0.66 eV, where ε is −60 + 12i along a, 10 + 2.5i along b and 9.4 + 1.0i along c. Its upper end is set by the negative ε₁, and just beyond it ε is −2.9 + 3.0i along a.", "Its free electrons move almost only along one direction. Such a metal often opens a gap by a Peierls distortion, which needs a larger cell or less symmetry than the relaxation allows."]}, "run_times": {"this_property": ["r²SCAN single point with independent-particle optics (6 atoms, 700 k-points, 43 empty bands, k·p interpolation between the k-points): 22 min on 4 vCPUs (AMD EPYC)."]}}